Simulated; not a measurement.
{"material": "amorphous SiO₂/largely crystalline HfO₂ with an oxide layer of 50% Al and 50% Mg, at 3.6×10¹⁴ cations/cm²", "family": "thinner and thicker dipole layers between amorphous silica and largely crystalline hafnia", "design": {"dopant": "Mg", "codopant": "Al", "share": 50, "cations": 4}, "added_cations_1e14_per_cm2": {"Al": 1.81, "Mg": 1.81}, "method": "Learned potentials made this structure. NEP89 quenched the two films, and PET-MAD relaxed them, and then, with every mass set to 25 u, melted the middle of the stack at 5000 K, held it at 3200 K for 4.5 ps, cooled it to 1400 K in 9 ps and then to 100 K, and relaxed it. r²SCAN at 500 eV (PAW, Γ point, dipole correction) then relaxed it for up to 12 steps, towards 0.12 eV/Å. Atoms tagged 0 stayed where the potentials put them, and those tagged 2 moved as one body. The undoped stacks' and crystalline oxides' values were calculated beforehand in the DFT code, with the same PAW files. A threshold shift is the vacuum step of a blank, which is the same stack with a layer of HfO₂, less this stack's. The blank's layer has as many cations as this one. What HSE06 adds to the blank is taken from a blank with eight. No cell was tested for whether bonds still join the silica to the hafnia.", "check_against_measurements": "At this dose the method failed its check. With La, Al and Y, mean shifts from the blank were 0.165 V off, where predicting no shift gives 0.166, though the three came out in the measured order. From the stack with no layer, which wasn't the check's zero, they were 0.05 V off. The measured values were interpolated or scaled from other doses, and the other elements and quantities are unchecked at this one. Measured with Al alone, in other stacks: +40 mV for each 10¹⁴/cm² (Suarez-Segovia et al., IEEE Electron Device Letters), and +0.12 V for 0.56 nm of its oxide (Zheng et al., IEEE Transactions on Electron Devices, 2022). Measured with Mg alone, in other stacks: −0.2 V (Ritzenthaler et al., ICICDT 2015) and −0.5 V (Sato et al., VLSI Symposium 2008), both at unknown doses.", "limits": "There is no silicon channel, gate metal or fixed charge, and the layer was put at the interface by hand. The potentials have no explicit long-range electrostatics. PET-MAD's energies favour large dipoles more than r²SCAN's do, so it probably exaggerates differences between layers. The slab's free faces can set its gap. The melt's height is fixed by an assumed volume for each oxide, which the added thickness mostly repeats.", "note": "This is one small glass. Its step scatters from glass to glass by 0.6 to 1.2 V, depending on the layer, so only the mean of many is a prediction. A state's shares are as the DFT code divides it among the atoms, and another division would give other shares.", "zero_of_the_shifts": "The blank only adds HfO₂ to HfO₂, which should shift nothing, yet its vacuum step lies 0.21 ± 0.05 V from that of the stack with no layer, for an unknown cause. So the zero of these shifts is unsure by about that much, and those from the blank were mostly more negative than the measured ones. This layer's mean shift is negative from the blank and positive from the stack with no layer, so the calculation doesn't show which way it moves a threshold.", "threshold_shift_of_all_cells_V": {"mean": -0.054, "standard_error": 0.075, "cells": 126, "mean_from_the_stack_with_no_layer": 0.156}, "r2SCAN": {"vacuum_step_hafnia_less_silica_eV": -0.971, "slab_gap_eV": 4.203, "highest_filled_state_shares": {"O": 0.93, "Si": 0.03, "Hf": 0.02, "Al": 0.0, "Mg": 0.02}, "lowest_empty_state_shares": {"O": 0.39, "Si": 0.0, "Hf": 0.61, "Al": 0.0, "Mg": 0.0}, "threshold_shift_V": -0.44, "largest_force_left_eV_per_angstrom": 0.088, "dopants": {"Al": {"effective_coordination_number": 3.87, "oxygen_bond_angstrom": 1.769, "share_of_its_oxygens_on_Si": 0.14, "share_of_its_oxygens_on_Hf": 0.71}, "Mg": {"effective_coordination_number": 3.9, "oxygen_bond_angstrom": 1.967, "share_of_its_oxygens_on_Si": 0.5, "share_of_its_oxygens_on_Hf": 0.5}}, "Si_O_Si_bridges": 44, "oxygens_on_one_Si": 8, "O_O_bonds": 0}, "structure_from_the_learned_potentials": {"cell_angstrom": [10.5, 10.5, 28.0], "elements": "O Si O Si O O Si Si O Si O Si O O O O Si O O O O Si Si O O O Si O O O O O Si O O O O Si O O O O Si O O Si Si Si O O O Si O O Si O O O O O O Si Si O O O O O Si Si Si Si O Hf O O Hf O O O Hf Hf O O O Hf O Hf O Hf O O Hf O O O O Hf O O O O O Hf Hf O O Hf Hf O O Hf Hf O Hf O O Hf O O O O O O O O Hf O Hf O Hf O O O O O O Hf O O O Hf Hf Hf O Al O Mg Mg O O Al O", "tags": "001110000111110001010111100110010101011101101011111100110110000000000011112222222112121111212222121111112121222222222121111222211122121211112111111111111", "positions_angstrom": [[10.264, 2.8, 5.657], [2.263, 7.018, 7.202], [4.86, 4.794, 12.207], [7.158, 10.333, 12.383], [2.628, 7.126, 14.09], [3.798, 2.827, 8.446], [10.419, 5.594, 7.697], [8.931, 3.667, 6.166], [3.517, 6.931, 6.198], [6.121, 4.561, 11.166], [4.253, 0.984, 10.273], [4.274, 2.576, 9.96], [10.142, 4.935, 12.332], [4.193, 8.776, 10.206], [2.628, 7.058, 8.782], [5.298, 7.05, 8.022], [6.586, 6.3, 8.614], [9.412, 0.089, 16.89], [7.691, 7.498, 8.68], [8.855, 6.532, 10.8], [1.378, 5.684, 7.018], [7.408, 7.643, 14.046], [2.564, 8.76, 14.344], [9.306, 2.392, 10.197], [0.404, 0.404, 11.051], [4.754, 1.205, 6.505], [3.985, 2.627, 6.842], [6.41, 10.13, 10.956], [4.383, 1.844, 14.945], [5.816, 10.239, 8.476], [1.142, 0.468, 6.287], [4.22, 4.538, 15.307], [9.658, 3.0, 8.727], [2.904, 9.701, 13.118], [2.437, 2.69, 6.294], [0.122, 2.442, 12.589], [10.167, 6.987, 8.474], [8.733, 5.692, 12.164], [3.173, 3.522, 10.719], [5.75, 3.172, 10.383], [7.506, 3.908, 5.38], [1.597, 8.477, 10.754], [5.135, 10.112, 9.992], [3.308, 9.922, 7.597], [7.37, 8.812, 12.905], [5.055, 7.336, 6.435], [0.548, 9.567, 10.17], [9.065, 7.504, 9.543], [6.183, 5.754, 10.078], [8.523, 0.743, 12.161], [9.544, 8.941, 10.071], [3.316, 4.836, 11.649], [1.452, 8.335, 6.693], [1.031, 9.946, 8.694], [2.935, 7.716, 10.232], [2.183, 4.478, 12.821], [5.306, 8.948, 6.211], [3.11, 6.343, 11.122], [7.519, 4.593, 11.971], [5.923, 6.235, 5.57], [10.247, 4.506, 8.879], [1.723, 9.815, 7.272], [6.281, 4.722, 6.141], [6.855, 5.044, 7.63], [4.933, 3.802, 6.213], [8.547, 2.899, 7.549], [9.44, 5.187, 6.476], [0.447, 2.175, 8.142], [0.943, 2.064, 6.572], [4.836, 10.209, 7.17], [0.567, 3.901, 13.114], [9.803, 1.497, 11.496], [0.665, 2.703, 18.715], [0.687, 9.524, 17.034], [0.659, 6.405, 22.557], [0.654, 8.847, 22.619], [9.408, 2.459, 22.196], [2.404, 6.454, 20.598], [4.154, 6.404, 22.555], [2.405, 1.207, 20.614], [2.404, 7.7, 22.187], [2.43, 1.592, 18.471], [7.409, 7.628, 18.346], [9.405, 9.179, 20.805], [2.11, 8.35, 17.975], [5.907, 2.459, 22.196], [2.234, 3.014, 16.726], [6.046, 1.246, 18.372], [0.651, 5.471, 18.871], [2.548, 6.48, 18.454], [5.902, 6.458, 20.598], [4.343, 2.396, 17.9], [0.658, 5.042, 21.08], [2.405, 3.925, 20.799], [7.656, 8.847, 22.62], [0.656, 3.604, 22.615], [4.112, 0.107, 18.995], [9.405, 7.703, 22.189], [9.308, 5.238, 16.927], [6.683, 1.988, 16.603], [9.792, 8.148, 17.618], [7.071, 3.873, 14.916], [6.243, 5.27, 16.831], [9.217, 6.467, 18.477], [4.156, 10.294, 21.096], [1.191, 8.995, 15.196], [9.408, 6.455, 20.602], [7.714, 3.734, 16.989], [7.657, 10.295, 21.099], [5.907, 3.93, 20.801], [7.657, 1.162, 22.573], [2.406, 2.457, 22.197], [0.656, 10.294, 21.097], [9.409, 3.925, 20.797], [7.659, 5.041, 21.078], [0.659, 1.16, 22.573], [4.154, 8.845, 22.617], [9.429, 1.434, 18.484], [4.157, 1.159, 22.572], [0.715, 4.197, 14.713], [4.105, 5.249, 18.984], [5.925, 9.984, 17.198], [7.681, 2.554, 18.738], [5.907, 9.183, 20.809], [7.659, 3.604, 22.611], [5.906, 1.211, 20.614], [5.905, 7.701, 22.187], [0.644, 0.135, 18.925], [7.883, 9.221, 17.194], [2.398, 0.271, 16.998], [4.155, 5.041, 21.08], [2.405, 9.18, 20.806], [7.648, 5.157, 18.974], [9.406, 1.206, 20.616], [7.777, 10.497, 18.945], [7.654, 6.407, 22.551], [1.892, 5.722, 16.684], [0.52, 4.021, 17.143], [9.499, 2.73, 16.81], [4.419, 7.478, 17.842], [4.155, 3.602, 22.613], [5.884, 6.265, 18.493], [3.96, 9.366, 17.314], [2.468, 5.383, 14.84], [6.101, 6.705, 14.259], [3.917, 2.887, 16.206], [7.802, 8.355, 15.433], [4.321, 0.188, 13.986], [6.329, 2.073, 14.692], [8.548, 6.613, 13.459], [3.867, 9.126, 15.343], [5.925, 5.188, 15.08], [6.208, 0.61, 13.42]]}, "structure_after_r2SCAN": {"cell_angstrom": [10.5, 10.5, 28.0], "elements": "O Si O Si O O Si Si O Si O Si O O O O Si O O O O Si Si O O O Si O O O O O Si O O O O Si O O O O Si O O Si Si Si O O O Si O O Si O O O O O O Si Si O O O O O Si Si Si Si O Hf O O Hf O O O Hf Hf O O O Hf O Hf O Hf O O Hf O O O O Hf O O O O O Hf Hf O O Hf Hf O O Hf Hf O Hf O O Hf O O O O O O O O Hf O Hf O Hf O O O O O O Hf O O O Hf Hf Hf O Al O Mg Mg O O Al O", "tags": "001110000111110001010111100110010101011101101011111100110110000000000011112222222112121111212222121111112121222222222121111222211122121211112111111111111", "positions_angstrom": [[10.264, 2.8, 5.657], [2.263, 7.018, 7.202], [4.874, 4.821, 12.202], [7.174, 10.404, 12.37], [2.675, 7.247, 14.039], [3.798, 2.827, 8.446], [10.419, 5.594, 7.697], [8.931, 3.667, 6.166], [3.517, 6.931, 6.198], [6.131, 4.577, 11.166], [4.257, 0.998, 10.271], [4.281, 2.589, 9.96], [10.154, 4.983, 12.342], [4.203, 8.79, 10.199], [2.628, 7.058, 8.782], [5.298, 7.05, 8.022], [6.586, 6.3, 8.614], [9.478, 0.237, 16.836], [7.691, 7.498, 8.68], [8.861, 6.534, 10.786], [1.378, 5.684, 7.018], [7.44, 7.729, 14.025], [2.605, 8.885, 14.295], [9.317, 2.408, 10.198], [0.41, 0.423, 11.051], [4.754, 1.205, 6.505], [3.985, 2.627, 6.842], [6.418, 10.166, 10.952], [4.428, 1.993, 14.901], [5.816, 10.239, 8.476], [1.142, 0.468, 6.287], [4.239, 4.681, 15.263], [9.658, 3.0, 8.727], [2.906, 9.838, 13.066], [2.437, 2.69, 6.294], [0.148, 2.495, 12.586], [10.167, 6.987, 8.474], [8.738, 5.722, 12.163], [3.186, 3.539, 10.721], [5.756, 3.184, 10.388], [7.506, 3.908, 5.38], [1.604, 8.492, 10.754], [5.14, 10.129, 9.993], [3.308, 9.922, 7.597], [7.423, 8.896, 12.893], [5.055, 7.336, 6.435], [0.551, 9.581, 10.174], [9.068, 7.512, 9.538], [6.18, 5.763, 10.075], [8.54, 0.805, 12.161], [9.55, 8.95, 10.068], [3.335, 4.864, 11.633], [1.452, 8.335, 6.693], [1.031, 9.946, 8.694], [2.942, 7.735, 10.225], [2.197, 4.53, 12.8], [5.306, 8.948, 6.211], [3.134, 6.366, 11.111], [7.534, 4.611, 11.96], [5.923, 6.235, 5.57], [10.247, 4.506, 8.879], [1.723, 9.815, 7.272], [6.281, 4.722, 6.141], [6.855, 5.044, 7.63], [4.933, 3.802, 6.213], [8.547, 2.899, 7.549], [9.44, 5.187, 6.476], [0.447, 2.175, 8.142], [0.943, 2.064, 6.572], [4.836, 10.209, 7.17], [0.594, 3.959, 13.117], [9.829, 1.535, 11.502], [0.715, 2.854, 18.676], [0.748, 9.671, 16.993], [0.727, 6.582, 22.506], [0.722, 9.024, 22.567], [9.476, 2.636, 22.144], [2.473, 6.631, 20.547], [4.222, 6.581, 22.504], [2.474, 1.384, 20.563], [2.473, 7.877, 22.136], [2.484, 1.738, 18.417], [7.476, 7.78, 18.3], [9.473, 9.356, 20.754], [2.18, 8.51, 17.936], [5.976, 2.636, 22.145], [2.288, 3.16, 16.695], [6.105, 1.386, 18.315], [0.714, 5.632, 18.824], [2.614, 6.642, 18.406], [5.97, 6.635, 20.546], [4.414, 2.543, 17.83], [0.726, 5.219, 21.029], [2.474, 4.102, 20.748], [7.724, 9.024, 22.569], [0.724, 3.781, 22.563], [4.174, 0.263, 18.934], [9.474, 7.88, 22.137], [9.361, 5.39, 16.884], [6.781, 2.089, 16.55], [9.854, 8.3, 17.579], [7.086, 4.0, 14.878], [6.286, 5.416, 16.784], [9.276, 6.62, 18.43], [4.224, 10.47, 21.045], [1.244, 9.108, 15.164], [9.476, 6.632, 20.55], [7.771, 3.879, 16.94], [7.725, 10.472, 21.047], [5.975, 4.106, 20.75], [7.725, 1.339, 22.522], [2.474, 2.634, 22.145], [0.724, 10.471, 21.046], [9.478, 4.102, 20.746], [7.727, 5.218, 21.026], [0.727, 1.337, 22.522], [4.222, 9.022, 22.565], [9.482, 1.586, 18.43], [4.225, 1.336, 22.52], [0.744, 4.294, 14.704], [4.171, 5.415, 18.936], [5.989, 10.115, 17.151], [7.732, 2.719, 18.688], [5.975, 9.36, 20.758], [7.728, 3.781, 22.56], [5.974, 1.388, 20.563], [5.973, 7.878, 22.136], [0.714, 0.295, 18.871], [7.949, 9.365, 17.145], [2.456, 0.426, 16.936], [4.224, 5.218, 21.028], [2.473, 9.357, 20.754], [7.707, 5.318, 18.921], [9.475, 1.383, 20.564], [7.846, 10.653, 18.891], [7.722, 6.584, 22.5], [1.954, 5.865, 16.641], [0.574, 4.17, 17.114], [9.555, 2.879, 16.768], [4.479, 7.634, 17.792], [4.223, 3.779, 22.561], [5.946, 6.424, 18.442], [4.02, 9.515, 17.252], [2.49, 5.516, 14.798], [6.108, 6.83, 14.228], [3.96, 3.038, 16.158], [7.862, 8.438, 15.407], [4.318, 0.341, 13.934], [6.373, 2.179, 14.653], [8.552, 6.666, 13.441], [3.915, 9.26, 15.28], [5.945, 5.313, 15.046], [6.219, 0.695, 13.388]]}, "run_times": ["melt and quench of 2 cells with the learned potential PET-MAD, 64 runs (153 atoms): 1,910 to 5,342 s each on 4 vCPUs (AMD EPYC, Intel Xeon).", "r²SCAN relaxation, 128 runs (153 atoms): 105 to 599 s each on 16 vCPUs (AMD EPYC, Intel Xeon).", "HSE06 single point, 3 runs (153 atoms): 315 to 392 s each on 16 vCPUs (AMD EPYC)."]}